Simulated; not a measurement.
{"case": "Sb in place of Si at the interface of Ti₅Si₃(0001) on Si(111)", "method": "The results below are calculated by density functional theory, and not measured. Each follows the name of its functional. The learned potential PET-MAD relaxed 251 starting structures. From its lowest and displacements of the best, r²SCAN in our DFT code (PAW, 500 eV, Gaussian smearing of 0.1 eV) relaxed 28 to 0.02 eV/Å on a shifted 3×3 k-mesh, and gave the listed sites' values on 6×6. The slab has a dipole correction. Its two ends are held, at the distance that PET-MAD's relaxation or else the clean cell gave, unless r²SCAN's stress across it was over 0.3 GPa and so reset that. HSE06, also in our DFT code, ran on the whole cell at r²SCAN's structures. Its value is its difference from r²SCAN on 4×4, added to r²SCAN's. Taking that on 3×3 instead moves the energies and shifts that are given by up to 0.01 eV. For 5 of HSE06's sites our DFT code warned that a state with a gap or unpaired electrons might lie lower, which wasn't pursued. Band edges are the bulk crystal's in the same functional, placed in the cell by the potential at its atoms. For the lower density, only each region's lowest site, and any undistorted rival of a distorted one, were relaxed again by r²SCAN in a wider cell, with spin where they had it and values on 3×3. The meshes leave a change of under about 0.03 eV between the densities unresolved. A site has spin only where a moment is given. Nothing has spin–orbit coupling.", "check_against_measurements": "This method failed its check against measurements: r²SCAN missed 14 segregation and partition energies at silicides and germanides by 0.46 eV (root mean square), against 0.28 eV for guessing zero, though nearly all of those rest on one study each and about half weren't at equilibrium. Its shifts at the lowest site missed 22 measured changes in the effective barrier, mostly at unknown densities of dopant, by 0.26 eV, against 0.29 eV for guessing no change, and had the right sign for only 11 of the 15 that were 0.1 eV or more. No measurement tested the segregation energy from the semiconductor's interior, which site is lowest, the barriers themselves, or any value in HSE06 or at the lower density.", "numerical_checks": "In 24 cases at contacts, r²SCAN single points in VASP came within 0.08 eV of our DFT code's for one segregation energy each and any shift, and a finer k-mesh moved those by up to 0.04 eV. A longer search found no lower site for that energy but for a form of Se in Si that only a dense sheet can take. A slab thinner by a fifth moved four dopants' energies at one contact by up to 0.07 eV from the semiconductor's interior and 0.13 eV from the metal's.", "limits": "This is one ordered interface at 0 K, with one dopant atom in each cell. It has no steps, dislocations, vacancies, clusters or second phases, which can dominate a real sample, and nothing tests whether so much of the dopant would dissolve.", "interface": "Calculated figures here are r²SCAN's, unless another method is named. Ti₅Si₃ (Mn₅Si₃ type, space group P6_3/mcm, with a = 7.45 and c = 5.11 Å before straining) is laid with its (0001) face on Si(111), and its [1 −1 0 0] direction along the semiconductor's [1 1 −2]. The semiconductor has r²SCAN's own lattice, and the contact is strained to fit it, by +3.4% both along that direction and across it. That leaves it under a mean tension of 7.8 GPa, which a relaxed film lacks. That stress lowers a dopant's energy inside the contact by about 0.24 eV for each 5 Å³ that it adds, and does the opposite for one that shrinks the crystal. This orientation was picked because it fits a small cell, and needn't be the one in which a real film grows. The Si ends in a plane of 3 Si (a whole one has 4). The next plane has 3 Ti and 3 Si, and the one over it 2 Ti and 1 Si. At the interface, 1 Si lies off the contact's own sites, and is counted with it. The bonds from the semiconductor to the contact, up to 1.2 times the sum of the covalent radii, are 12 Si–Ti of 2.56 to 3.01 Å and 3 Si–Si of 2.37 to 2.53 Å. The slab has 29 Å of the semiconductor under 16 Å of the contact. The contact's far face is held on the strained crystal's sites, and is bare. The clean slab is calculated without spin, though r²SCAN would give the contact moments of up to 0.5 μB an atom. Hydrogen closes every bond of the semiconductor's far face. The learned potential PET-MAD searched over where each crystal ends and how the two lie, with single atoms of Ti and Si added or removed, and r²SCAN relaxed 10 of its lowest structures. The lowest of those was taken. Short anneals with that potential then found no lower arrangement of the same atoms. The search may have missed a lower structure, and kept only abrupt ones, so any mixing or further reaction of the two crystals is left out. The structure wasn't compared with a measured one.", "definitions": "The segregation energy is that of the cell with Sb on the lowest site found at the interface, less that with it on the lowest found in one side's interior, both in place of Si. It is negative where the dopant prefers the interface, which reaches from about 4.2 Å under the boundary to 4.1 Å over it. The boundary is the height at which Si, below, meets Ti₅Si₃. The energies in sites count from that lowest site at the interface. Every cell is neutral and has one dopant, so in an interior too the dopants form a sheet. Its carriers can pass to the other side, 1 to 2 nm away, so that reference isn't a bulk crystal's at a set Fermi level. The shift is the doped cell's barrier for electrons less the clean cell's, from the electrostatic potential at the deep atoms of each side, so that it includes any band bending in the first 1 to 2 nm. The barrier for holes changes by as much the other way. A barrier lies between the Fermi level and a band edge of bulk Si, and is negative where the Fermi level is in that band. Sb was also tried in place of Ti or as an interstitial, with DFT only where the potential put that near the lowest. Sites that replace different atoms are compared at the chemical potentials that the crystals Si and Ti₅Si₃ set.", "warnings": ["In r²SCAN the fit leaves Ti₅Si₃ under a mean tension of 7.8 GPa, which can move a misfitting dopant's energy there by tenths of an eV from a relaxed film's.", "Some of these results are doubtful; see the notes after them."], "dopant_density_in_1e14_per_cm2": 1.95, "segregation_energy_eV": {"from the interior of Si": {"r2SCAN": -1.08, "HSE06": -1.14}, "from the interior of Ti₅Si₃": {"r2SCAN": -0.42, "HSE06": -0.41}}, "electron_barrier_shift_eV": {"r2SCAN": -0.2, "HSE06": -0.25}, "lowest_site_at_the_interface": {"relaxed_in": "r2SCAN", "place": "the second atomic layer of Si", "sort": "in place of Si", "height_over_the_boundary_A": -1.5, "neighbours": "3 Si at 2.60 to 2.76 Å and 2 Ti at 2.78 to 2.88 Å", "replaces_atom": 76}, "partition_energy_eV": {"inside Ti₅Si₃ less inside Si": {"r2SCAN": -0.65, "HSE06": -0.73}}, "barriers_eV": {"r2SCAN": {"clean": {"for electrons": 0.5, "for holes": 0.28}, "doped": {"for electrons": 0.3, "for holes": 0.48}}, "HSE06": {"clean": {"for electrons": 0.67, "for holes": 0.49}, "doped": {"for electrons": 0.42, "for holes": 0.74}}}, "at_a_lower_density_in_r2SCAN": {"dopant_density_in_1e14_per_cm2": 0.65, "segregation_energy_eV": {"from the interior of Si": -0.92, "from the interior of Ti₅Si₃": -0.44}, "electron_barrier_shift_eV": -0.06, "neighbours_at_the_interface": "3 Si at 2.59 to 2.78 Å and 2 Ti at 2.78 to 2.86 Å"}, "over_all_sorts_of_site_in_r2SCAN": {"lowest_sort": {"at the interface": "in place of Si", "inside Si": "in place of Si", "inside Ti₅Si₃": "as an interstitial"}, "segregation_energy_eV": {"from the interior of Si": -1.08, "from the interior of Ti₅Si₃": -0.4}, "electron_barrier_shift_eV": -0.2}, "sites": [{"relaxed_in": "r2SCAN", "place": "the interior of Si", "sort": "in place of Si", "height_over_the_boundary_A": -14.0, "neighbours": "4 Si at 2.55 to 2.58 Å", "replaces_atom": 54, "counts_as_the_interface": false, "energy_eV": {"r2SCAN": 1.08, "HSE06": 1.14}, "raises_the_upper_ends_levels_against_the_lowers_by_eV": {"r2SCAN": 0.56}}, {"relaxed_in": "r2SCAN", "place": "the sixth atomic layer of Si", "sort": "in place of Si", "height_over_the_boundary_A": -7.7, "neighbours": "4 Si at 2.55 to 2.58 Å", "replaces_atom": 58, "counts_as_the_interface": false, "energy_eV": {"r2SCAN": 0.89}, "raises_the_upper_ends_levels_against_the_lowers_by_eV": {"r2SCAN": 0.51}}, {"relaxed_in": "r2SCAN", "place": "the third atomic layer of Si", "sort": "in place of Si", "height_over_the_boundary_A": -3.7, "neighbours": "4 Si at 2.54 to 2.74 Å", "replaces_atom": 74, "counts_as_the_interface": true, "energy_eV": {"r2SCAN": 0.38, "HSE06": 0.37}, "electron_barrier_shift_eV": {"r2SCAN": -0.36, "HSE06": -0.46}}, {"relaxed_in": "r2SCAN", "place": "the second atomic layer of Si", "sort": "in place of Si", "height_over_the_boundary_A": -1.6, "neighbours": "3 Si at 2.55 to 2.63 Å and 1 Ti at 2.81 Å", "replaces_atom": 82, "counts_as_the_interface": true, "energy_eV": {"r2SCAN": 0.02, "HSE06": 0.03}, "electron_barrier_shift_eV": {"r2SCAN": -0.16, "HSE06": -0.2}}, {"relaxed_in": "r2SCAN", "place": "the second atomic layer of Si", "sort": "in place of Si", "height_over_the_boundary_A": -1.5, "neighbours": "3 Si at 2.59 to 2.61 Å and 1 Ti at 2.83 Å", "replaces_atom": 75, "counts_as_the_interface": true, "energy_eV": {"r2SCAN": 0.07}, "electron_barrier_shift_eV": {"r2SCAN": -0.19}}, {"relaxed_in": "r2SCAN", "place": "the second atomic layer of Si", "sort": "in place of Si", "height_over_the_boundary_A": -1.5, "neighbours": "3 Si at 2.60 to 2.76 Å and 2 Ti at 2.78 to 2.88 Å", "replaces_atom": 76, "counts_as_the_interface": true, "energy_eV": {"r2SCAN": 0.0, "HSE06": 0.0}, "electron_barrier_shift_eV": {"r2SCAN": -0.2, "HSE06": -0.25}}, {"relaxed_in": "r2SCAN", "place": "the first atomic layer of Si", "sort": "in place of Si", "height_over_the_boundary_A": -1.3, "neighbours": "2 Ti at 2.75 to 2.90 Å and 3 Si at 2.79 to 2.85 Å", "replaces_atom": 79, "counts_as_the_interface": true, "energy_eV": {"r2SCAN": 0.2}, "electron_barrier_shift_eV": {"r2SCAN": 0.05}}, {"relaxed_in": "r2SCAN", "place": "the interior of Ti₅Si₃", "sort": "as an interstitial", "height_over_the_boundary_A": 7.2, "neighbours": "6 Ti at 2.58 to 2.59 Å", "counts_as_the_interface": false, "energy_eV": {"r2SCAN": 0.4}}, {"relaxed_in": "r2SCAN", "place": "the interior of Ti₅Si₃", "sort": "in place of Si", "height_over_the_boundary_A": 8.5, "neighbours": "9 Ti at 2.74 to 2.87 Å", "replaces_atom": 112, "counts_as_the_interface": false, "energy_eV": {"r2SCAN": 0.42, "HSE06": 0.41}}], "change_in_an_electrons_potential_energy": {"about": "In r²SCAN, with the dopant on that lowest site: the median over the other atoms in slices of 4 Å, against the deep atoms of Si.", "height_over_the_boundary_A": [-29, -26, -22, -18, -14, -10, -6, -2, 2, 6, 10, 14, 16], "eV": [0.0, 0.0, 0.0, 0.0, 0.0, -0.01, -0.02, 0.06, 0.18, 0.2, 0.2, 0.2, 0.2]}, "structures": {"about": "Cartesian positions in Å, both relaxed in r²SCAN. The doped one has the lowest site at the interface, and began from PET-MAD's relaxed structure. Atoms count from 1.", "cell": [[7.6993, 0.0, 0.0], [-3.8496, 6.6678, 0.0], [0.0, 0.0, 60.2608]], "boundary_z": 37.68, "held_atoms": [1, 2, 8, 9, 15, 16, 22, 23, 29, 30, 31, 32, 131, 132, 133, 134, 135, 136, 137, 138], "clean": ["Si -1.913 3.333 7.995", "Si 0.012 4.444 8.754", "Si 0.012 4.442 11.109", "Si 1.936 5.553 11.896", "Si 1.936 5.551 14.253", "Si -3.838 6.663 15.038", "Si -3.838 6.661 17.394", "Si -3.838 6.667 7.996", "Si 1.937 1.110 8.755", "Si 1.937 1.108 11.110", "Si 3.861 2.219 11.897", "Si 3.862 2.217 14.255", "Si -1.913 3.329 15.040", "Si -1.913 3.328 17.397", "Si 1.937 3.333 7.995", "Si 3.862 4.444 8.755", "Si 3.862 4.442 11.110", "Si -1.913 5.553 11.896", "Si -1.913 5.551 14.253", "Si 0.011 6.662 15.040", "Si 0.011 6.661 17.398", "Si 0.012 6.667 7.995", "Si 5.786 1.110 8.755", "Si 5.787 1.108 11.110", "Si 0.012 2.219 11.896", "Si 0.012 2.218 14.253", "Si 1.936 3.329 15.040", "Si 1.936 3.328 17.397", "H -1.914 3.333 6.500", "H -3.838 6.666 6.501", "H 1.938 3.333 6.500", "H 3.862 0.000 6.500", "Si 1.935 1.105 18.182", "Si 1.934 1.103 20.539", "Si 3.861 2.214 21.319", "Si 3.861 2.211 23.674", "Si -1.919 3.324 24.467", "Si -1.922 3.321 26.823", "Si 0.011 4.428 27.583", "Si 0.011 4.418 29.929", "Si 1.910 5.543 30.739", "Si 0.011 4.438 18.187", "Si 0.011 4.437 20.546", "Si 1.938 5.550 21.328", "Si 1.939 5.548 23.686", "Si -3.839 6.658 24.489", "Si -3.838 6.657 26.855", "Si 1.947 1.107 27.620", "Si 1.957 1.110 29.981", "Si 3.867 2.212 30.849", "Si 5.787 1.104 18.181", "Si 5.787 1.103 20.538", "Si 0.010 2.213 21.331", "Si 0.010 2.210 23.690", "Si 1.939 3.323 24.463", "Si 1.942 3.321 26.817", "Si 3.857 4.427 27.634", "Si 3.855 4.422 30.001", "Si -1.897 5.542 30.714", "Si 3.861 4.439 18.181", "Si 3.861 4.437 20.538", "Si -1.916 5.549 21.328", "Si -1.918 5.548 23.686", "Si 0.010 6.658 24.463", "Si 0.010 6.656 26.818", "Si 5.773 1.104 27.618", "Si 5.765 1.103 29.977", "Si 0.007 2.201 30.727", "Si 1.878 5.535 33.091", "Si 3.869 6.615 33.716", "Si 3.847 6.447 36.024", "Si 1.733 1.111 37.039", "Si 3.878 2.238 33.247", "Si -1.846 3.363 33.961", "Si -1.551 3.440 36.352", "Si -0.151 6.390 36.385", "Si -1.858 5.531 33.056", "Si 3.844 -0.011 33.999", "Si 5.790 1.057 36.648", "Si 0.009 2.220 33.074", "Si 1.893 3.337 33.921", "Si 1.706 3.359 36.288", "Si 3.929 4.154 36.874", "Ti 1.299 1.754 39.672", "Ti 5.017 3.960 39.640", "Ti 0.149 4.449 38.188", "Ti 6.133 1.225 41.178", "Ti -0.668 6.205 41.246", "Ti 2.320 4.495 41.277", "Si -1.083 2.188 38.733", "Si -1.732 6.134 38.918", "Si 2.591 3.771 38.798", "Si -0.259 3.547 41.033", "Si -3.319 6.216 41.064", "Si 3.613 2.169 41.117", "Ti 5.141 3.977 42.354", "Ti 1.297 1.763 42.362", "Ti 0.325 4.500 43.645", "Ti 3.242 6.192 43.642", "Ti 4.179 1.201 43.654", "Si -1.043 2.141 43.646", "Si -1.725 6.196 43.679", "Si 2.815 3.572 43.682", "Si 1.278 6.099 39.729", "Ti 3.425 6.341 38.553", "Ti 4.048 1.268 38.544", "Ti 1.293 1.748 44.930", "Ti 5.152 3.966 44.923", "Ti 6.123 1.208 46.183", "Ti -0.643 6.193 46.192", "Ti 2.271 4.511 46.185", "Si -0.207 3.588 46.186", "Si -3.386 6.192 46.185", "Si 3.645 2.132 46.187", "Ti 5.150 3.969 47.450", "Ti 1.301 1.746 49.962", "Ti 1.300 1.747 47.450", "Ti 5.148 3.968 49.965", "Ti 0.331 4.515 48.718", "Ti 3.240 6.194 48.719", "Ti 4.180 1.204 48.721", "Ti 6.120 1.204 51.234", "Ti -0.637 6.191 51.234", "Ti 2.268 4.513 51.234", "Si -1.043 2.136 48.707", "Si -1.713 6.192 48.710", "Si 2.807 3.585 48.707", "Si -0.207 3.579 51.260", "Si -3.384 6.192 51.260", "Si 3.643 2.134 51.262", "Ti 5.151 3.969 52.498", "Ti 1.302 1.746 52.498", "Ti 0.330 4.508 53.761", "Ti 3.246 6.192 53.761", "Ti 4.179 1.207 53.761", "Si -1.043 2.130 53.761", "Si -1.708 6.192 53.761", "Si 2.806 3.586 53.761"], "doped": ["Si -1.913 3.333 7.819", "Si 0.012 4.444 8.578", "Si 0.014 4.449 10.933", "Si 1.938 5.561 11.720", "Si 1.940 5.566 14.076", "Si -3.835 6.678 14.861", "Si -3.833 6.683 17.218", "Si -3.838 6.667 7.819", "Si 1.937 1.110 8.578", "Si 1.939 1.116 10.933", "Si 3.863 2.228 11.720", "Si 3.865 2.232 14.077", "Si -1.910 3.345 14.863", "Si -1.908 3.350 17.220", "Si 1.937 3.333 7.819", "Si 3.862 4.444 8.579", "Si 3.864 4.449 10.933", "Si -1.911 5.562 11.719", "Si -1.910 5.566 14.076", "Si 0.015 6.678 14.862", "Si 0.016 6.683 17.219", "Si 0.012 6.667 7.819", "Si 5.786 1.110 8.579", "Si 5.788 1.116 10.934", "Si 0.014 2.228 11.720", "Si 0.015 2.232 14.076", "Si 1.939 3.345 14.863", "Si 1.940 3.349 17.220", "H -1.914 3.333 6.324", "H -3.838 6.666 6.324", "H 1.938 3.333 6.324", "H 3.862 0.000 6.324", "Si 1.941 1.127 18.005", "Si 1.942 1.132 20.361", "Si 3.867 2.243 21.146", "Si 3.869 2.247 23.502", "Si -1.907 3.360 24.288", "Si -1.907 3.363 26.644", "Si 0.022 4.472 27.423", "Si 0.023 4.468 29.777", "Si 1.942 5.591 30.558", "Si 0.016 4.462 18.008", "Si 0.017 4.467 20.367", "Si 1.943 5.580 21.151", "Si 1.945 5.585 23.509", "Si -3.831 6.698 24.304", "Si -3.830 6.706 26.667", "Si 1.953 1.152 27.446", "Si 1.960 1.161 29.809", "Si 3.875 2.279 30.644", "Si 5.791 1.127 18.004", "Si 5.792 1.132 20.360", "Si 0.017 2.243 21.147", "Si 0.018 2.247 23.504", "Si 1.943 3.360 24.283", "Si 1.945 3.363 26.637", "Si 3.866 4.473 27.426", "Si 3.865 4.474 29.780", "Si -1.904 5.589 30.531", "Si 3.865 4.462 18.006", "Si 3.867 4.466 20.363", "Si -1.909 5.579 21.151", "Si -1.909 5.584 23.509", "Si 0.017 6.695 24.292", "Si 0.018 6.699 26.650", "Si 5.785 1.148 27.444", "Si 5.780 1.155 29.805", "Si 0.016 2.249 30.577", "Si 1.944 5.572 32.913", "Si 3.890 6.682 33.645", "Si 3.878 6.496 35.980", "Si 1.605 1.273 37.139", "Si 3.891 2.355 33.034", "Si -1.833 3.423 33.828", "Si -1.598 3.446 36.238", "Sb -0.191 6.376 36.167", "Si -1.881 5.577 32.872", "Si 3.871 0.076 33.600", "Si 5.865 1.131 36.648", "Si 0.012 2.269 32.931", "Si 1.892 3.385 33.784", "Si 1.731 3.420 36.158", "Si 3.914 4.190 36.827", "Ti 1.327 1.763 39.682", "Ti 5.000 3.953 39.658", "Ti 0.132 4.411 38.104", "Ti 6.137 1.203 41.146", "Ti -0.652 6.187 41.268", "Ti 2.320 4.493 41.279", "Si -1.070 2.221 38.777", "Si -1.711 6.124 38.948", "Si 2.571 3.823 38.773", "Si -0.261 3.523 41.065", "Si -3.312 6.213 41.060", "Si 3.621 2.155 41.135", "Ti 5.137 3.979 42.361", "Ti 1.304 1.747 42.366", "Ti 0.324 4.493 43.656", "Ti 3.237 6.183 43.639", "Ti 4.180 1.188 43.661", "Si -1.044 2.133 43.630", "Si -1.726 6.187 43.692", "Si 2.813 3.560 43.685", "Si 1.273 6.062 39.679", "Ti 3.446 6.374 38.532", "Ti 4.063 1.278 38.553", "Ti 1.287 1.741 44.934", "Ti 5.153 3.954 44.926", "Ti 6.122 1.199 46.183", "Ti -0.644 6.184 46.197", "Ti 2.269 4.504 46.187", "Si -0.209 3.578 46.196", "Si -3.388 6.183 46.183", "Si 3.643 2.123 46.187", "Ti 5.147 3.964 47.452", "Ti 1.299 1.742 49.963", "Ti 1.299 1.739 47.453", "Ti 5.147 3.964 49.966", "Ti 0.331 4.508 48.721", "Ti 3.239 6.189 48.719", "Ti 4.180 1.197 48.722", "Ti 6.120 1.201 51.235", "Ti -0.637 6.189 51.236", "Ti 2.267 4.511 51.234", "Si -1.044 2.131 48.707", "Si -1.713 6.186 48.713", "Si 2.806 3.580 48.709", "Si -0.208 3.576 51.261", "Si -3.385 6.190 51.260", "Si 3.643 2.132 51.262", "Ti 5.151 3.969 52.498", "Ti 1.302 1.746 52.498", "Ti 0.330 4.508 53.761", "Ti 3.246 6.192 53.761", "Ti 4.179 1.207 53.761", "Si -1.043 2.130 53.761", "Si -1.708 6.192 53.761", "Si 2.806 3.586 53.761"]}, "notes_on_the_results": {"warnings": ["In r²SCAN a site about halfway to the interior of Si differs from the like site there by −0.19 eV, so that reference depends on its depth or its neighbours.", "In r²SCAN the segregation energy from Si changes by +0.16 eV at the lower density, so the main value isn't a lone dopant's."]}, "run_times": ["r²SCAN relaxation in our DFT code, 29 runs (138 to 139 atoms): 147 to 362 s each on 16 vCPUs (AMD EPYC).", "search of the dopant's sites with the learned potential PET-MAD (138 atoms): 666 s on 16 vCPUs (AMD EPYC).", "r²SCAN single point in our DFT code, 27 runs (2 to 139 atoms): 3 to 503 s each on 16 vCPUs (AMD EPYC).", "HSE06 single point in our DFT code, 12 runs (138 atoms): 221 to 488 s each on 32 vCPUs (AMD EPYC).", "r²SCAN relaxation in our DFT code, 4 runs (414 atoms): 566 to 1,002 s each on 32 vCPUs (AMD EPYC).", "r²SCAN single point in our DFT code, 4 runs (414 atoms): 227 to 654 s each on 32 vCPUs (AMD EPYC).", "r²SCAN band edges of a bulk crystal in our DFT code, 2 runs (2 atoms): 5 s each on 16 vCPUs (AMD EPYC).", "HSE06 band edges of a bulk crystal in our DFT code (2 atoms): 7 s on 16 vCPUs (AMD EPYC)."]}